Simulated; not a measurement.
{"formula": "Ba3Pt4In2Ga2", "space_group": "P-3m1", "property": "optical response and colour of a metal", "method": {"name": "r²SCAN", "program": "dft", "known_error": "In our tests on 21 metals, its reflectance near 633 nm missed the measured one by 4 percentage points in the median, but by 19 to 28 in copper, TiN and AuAl₂, and in an earlier test by 38 in VN."}, "notes": ["The spectrum is that of independent particles, without local fields or spin–orbit coupling. The free electrons' damping isn't calculated, but taken as 0.1 eV. The transitions between bands are smeared by 0.1 eV, and their lifetimes, which would smooth peaks and dips, are left out.", "A reflectance is a flat surface's at normal incidence, and the colour is that of its mirror reflection in daylight. They and ε are means over polarisations. The film is free-standing and has that mean ε, and the sunlight is AM1.5G. The sphere is far smaller than the wavelength, and a value for a range is a mean over photon energy. The dip is the lowest clear local minimum from 390 to 750 nm, and its place is only rough.", "The lowest plasmon is taken as the first energy at which ε₁ rises through zero with an ε₂ under 2, or under 5 if that zero is sharp. The strongest peak of energy loss can lie far higher. Over 8 eV ε₁ often grazes zero, so the plasmon can be many eV wide, and another zero could have counted. Its energy hasn't been tested against measurement."], "structure": {"cell": {"a": 4.464, "c": 17.099}, "sites": [["Ba", "1a", 0, 0, 0], ["Ba", "2c", 0, 0, 0.2775], ["Pt", "2d", "1/3", "2/3", 0.1364], ["Pt", "2d", "1/3", "2/3", 0.6007], ["In", "2d", "1/3", "2/3", 0.4396], ["Ga", "2d", "1/3", "2/3", 0.8616]], "relaxed_in": "r²SCAN", "starting_structure": "a calculated one from the Alexandria database"}, "values": {"unscreened_plasma_energy_of_free_electrons_eV": 3.98, "least_unscreened_plasma_energy_over_polarisations_eV": 3.1, "polarisation_of_plasmon_and_onset": "across c", "lowest_plasmon_eV": 9.93, "interband_onset_eV": null, "reflectance_percent": {"450 nm": 42, "550 nm": 62, "633 nm": 55, "650 nm": 55}, "permittivity_at_633_nm": {"ε1": -3.7, "ε2": 15}, "dip_in_reflectance": {"wavelength_nm": 420, "reflectance_percent": 40}, "interband_ε2": {"0.5 eV": 60, "0.75 eV": 41, "1 eV": 26, "1.25 eV": 21, "1.5 eV": 16, "2 eV": 15, "3 eV": 8.4, "5 eV": 4.4}, "plasmonic_quality_−ε1/ε2_at_633_nm": 0.24, "colour_CIELAB": {"L*": 81, "a*": -8, "b*": 15, "C*": 17}, "sunlight_absorbed_by_an_opaque_piece_percent": 41, "daylight_through_a_10_nm_film_percent": 33, "width_of_hyperbolic_range_eV": 0.0, "absorption_of_a_small_sphere_in_water_um2_per_um3": {"400 to 700 nm": 25, "700 to 1350 nm": 7.2}, "mean_interband_ε2_from_800_to_2500_nm": 31}, "ground_state": {"method": "r²SCAN", "program": "dft", "energy_above_hull_meV_per_atom": 116, "magnetic_order": "none"}, "notes_on_the_results": {"notes": ["The free electrons' plasma energy is 3.98 eV (4.4 across c and 3.1 along c). The plasmon is given for light polarised across c, where the crystal conducts best. That polarisation's ε₁ first rises through zero at 6.65 eV, but with an ε₂ of 2.1 that is too damped to count as a plasmon. With such a loss a zero counts only if its width is under a fifth of its energy, and this one's width is 2.22 eV. The lowest zero that is sharp, or has little loss, is the plasmon at 9.93 eV.", "Up to 8 eV, the mean ε₂ of the transitions between bands has a local peak of 9.3 at 3.2 eV. For light polarised across c, the ε₂ of the transitions between bands is already over 1 at 0.3 eV, the lowest energy that is looked at, so no onset is given. A clear window, in which it stays under 1 just above the plasmon, is looked for only where the plasmon lies under 5 eV.", "At 633 nm, by axis, ε is −8.1 + 16i across c and 5.2 + 13i along c. Depending on the polarisation, it reflects 62% across c and 42% along c, a contrast of 20 points.", "The absorption of a small sphere of it in water has no strong, clear peak between 0.5 and 5 eV, but rises to 91 μm² per μm³ by 5 eV. The sphere's plasmon needs ε₁ near −3.5 and a small ε₂.", "From 5.63 eV to 6.64 eV, ε₁ is negative for one polarisation and positive for another, and that is the widest of several such stretches. But to count as hyperbolic it has to be larger in size than ε₂ in both, and no such range is 0.05 eV wide. Within that stretch it comes nearest at 5.85 eV, where ε is −0.81 + 2.3i across c and 0.93 + 2.6i along c."]}, "run_times": {"this_property": ["r²SCAN single point with independent-particle optics (11 atoms, 225 k-points, 195 bands, k·p interpolation between the k-points): 1.8 min on 4 vCPUs (AMD EPYC)."]}}